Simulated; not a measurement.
{"formula": "Sr2TiO4", "space_group": "I4/mmm", "property": "the band gap in the modified Becke–Johnson potential, a semilocal stand-in for a hybrid", "method": {"name": "the mBJ potential, starting from the crystal as relaxed in r²SCAN", "program": "VASP 6.6.1", "run_in": "mBJ", "in_general": "Tran and Blaha's potential (2009) is made for gaps. It is self-consistent on the ground state's structure and magnetic order, without spin–orbit coupling. In our tests against measured gaps, it erred by 0.2 eV without bias for 29 common s–p semiconductors, where r²SCAN was 0.55 too low. mBJ averaged 0.7 too low for wide-gap insulators, 0.4 for empty d shells and 1.3 for copper(I). Open d shells can be far off. VASP gives the potential and its levels, and our own scripts find the band edges.", "caveats": ["The authors of mBJ fitted its two parameters to the measured band gaps of 23 solids, and this crystal may have been among them."]}, "values": {"band_gap_in_mBJ_in_eV": 2.81, "excess_of_the_least_direct_gap_over_the_band_gap_in_mBJ_in_eV": 0.21}, "structure": {"cell": {"a": 3.889, "c": 12.586}, "sites": [["Sr", "4e", 0, 0, 0.3547], ["Ti", "2a", 0, 0, 0], ["O", "4c", 0, 0.5, 0], ["O", "4e", 0, 0, 0.1578]], "relaxed_in": "r²SCAN", "starting_structure": "a measured one from the Crystallography Open Database"}, "notes_on_the_results": {"notes": ["Band gap in mBJ, by VASP, on the structure that r²SCAN gave: 2.81 eV, indirect, from the zone-boundary point k = (0.5, 0.5, 0) to Γ. The least direct gap is 3.02 eV, at Γ. Here k is in the reciprocal axes of the conventional cell.", "The potential's strength c, which follows from the cell's mean of |∇ρ|/ρ, is 1.41. Becke and Johnson's own potential has c = 1.", "Band gap in r²SCAN itself, by our DFT code in the ground state: 2.43 eV, indirect, from the zone-boundary point k = (0.5, 0.5, 0) to Γ."]}, "run_times": {"this_calculation": ["VASP, mBJ ground state and band-edge search (7 atoms, 100 k-points): 77 s on 16 vCPUs (AMD EPYC)."]}}